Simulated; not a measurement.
{"step": "ZrBr3* → ZrBr2* + Br*", "face": "ZrSi₂(021)", "about": "Part of a network of reactions for the thermal atomic layer deposition of ZrSi2 on itself. The slab was cut from the crystal at rev-vdW-DF2's lattice (a = 3.698, b = 14.789, c = 3.674 Å), and is 8.9 Å thick, with its lowest 56% of atoms held and Si outermost. In rev-vdW-DF2 it had the lowest surface energy, by only 2.8%, of 36 endings of 9 low-index faces that aren't polar, each in its smallest cell, at chemical potentials midway between those of the film's equilibria with its two neighbouring solids. In rev-vdW-DF2's tests of this slab with Cl, CO and an adatom, a finer k-mesh than the energies' moved an energy of adsorption by up to 0.02 eV (1.3%), a wider cell (where the site was the same) by 0.03 eV (2.3%), and more held layers by 0.10 eV (7.1%), where the percentages are of those energies' mean size. By rev-vdW-DF2's static energies this ending would take up more Si even at the film's Si-poor limit, so a lone fragment here binds to a face that would probably be partly covered.", "method": "Plane-wave PAW DFT in our DFT code. rev-vdW-DF2 made the structures and vibrations, from starts that learned potentials proposed, and r²SCAN+rVV10, optB88-vdW and RPBE are single points on those structures. optB88-vdW is close kin to rev-vdW-DF2, so their agreement shows little, and RPBE has no dispersion, so it binds large fragments too weakly. A star marks what is adsorbed. Each fragment is alone in its cell on a clean face, where a film that grows is crowded and rough. Energies are electronic, with no zero-point energy unless they say so. The slab is Zr18Si36, with its lowest 30 atoms held, in a cell of 0.92 nm² by 27.5 Å, with a dipole correction. Its k-mesh is 2×2 shifted for structures and 3×3 for energies, which are extrapolated from a Gaussian smearing of 0.2 eV. Each energy had a search for lower electronic states. rev-vdW-DF2's also tested for a magnet, and the other methods have spin only where it found one. Wavenumbers are with the slab held still, so by the reduced mass the stretch of a bond to one of its atoms is too low, by up to about half where that atom is much the lighter. Reactants and products are each at their lowest found, and apart, from runs that aren't among those timed here. Atoms count as bonded within 1.22 times the sum of their covalent radii plus 0.1 Å, and hollows of different stacking aren't told apart.", "search": "The learned potential PET-MAD began 18 scans and 40 guesses with the bonds half made, and refined the lowest, which it also tried at 24 other places. Another learned potential climbed from 32 copies of the lowest tops. DFT tried 4 of the lowest paths, and a lower one may exist. Moves between sites and conformers are taken to be faster than the step. One calculator jumped between all these structures, which is the likely cause of any warning on its trajectory's energy.", "known_errors": ["Against 15 barriers of small molecules on Ru, Rh, Ir and NiAl, derived from measurements (three are those of functionals that match molecular beams, one of them RPBE), the mean absolute error was 0.41 eV (46% of the mean size) in rev-vdW-DF2, 0.50 (55%) in r²SCAN+rVV10, 0.35 (39%) in optB88-vdW and 0.16 (18%) in RPBE. On average rev-vdW-DF2 put the 7 from the gas 0.56 eV (77%) too low, the 5 splittings on the surface 0.29 eV (31%) too low and the 3 recombinations 0.28 eV (22%) too high. In rev-vdW-DF2, 29 differences between them of over 0.2 eV (0.87 on average) were 58% off, and 86% had the right sign. So rev-vdW-DF2 missed our pass mark (0.2 eV and 25%, with differences under 50% off and 85% right in sign). RPBE met it. Trends between faces are barely tested. No measured case had a halogen, a precursor or a large ligand, or was on Mo or a silicide.", "In all 26 whole reactions that were checked against tabulated enthalpies (of metal halides, carbonyls and RuO₄), all four methods put the way from the gaseous precursor to the film too far uphill, by a mean 1.6 to 1.9 eV a molecule (47% to 57% of the mean size). Their spread doesn't show this error, and how it's shared among the steps is unknown.", "A random 162 steps were searched again on PET-MAD alone, about three times as hard and from another seed. In rev-vdW-DF2 its top was over 0.1 eV lower (about 14% of a typical barrier) in 24, and that much higher in 11. Only 10 of the lower ones were converged saddles that lead to the products, and those were at most 0.5 eV lower.", "As a test of the program alone, VASP made r²SCAN+rVV10 single points on the same structures for 1099 steps of smaller fragments without spin. Its barriers differed from our DFT code's by a mean 0.004 eV (0.6% of their mean size), and by at most 0.03."], "outcome": "The top is a saddle that was converged on DFT's forces, with a negative curvature along its mode. DFT relaxations from its two sides gave the structures before and after it. Those could stop at 0.05 eV/Å, so either may be a shelf and no true minimum.", "top_above_the_reactants_eV": {"rev-vdW-DF2": 0.67, "r²SCAN+rVV10": 0.77, "optB88-vdW": 0.69, "RPBE": 0.67, "range": "0.10 eV, 14% of their mean size (0.10 eV without RPBE)"}, "reaction_energy_eV": {"rev-vdW-DF2": -0.07, "r²SCAN+rVV10": -0.16, "optB88-vdW": -0.05, "RPBE": -0.26, "range": "0.21 eV, 156% of their mean size (0.11 eV without RPBE)", "signs": "agree"}, "rates": {"about": "By transition-state theory, at kT/h over the highest in free energy of the top and the two sides, with no tunnelling, diffusion or count of equivalent paths. Where two fragments meet, a constant is per site, and is to be multiplied by both coverages. The adsorbate's atoms vibrate harmonically on a rigid slab, with imaginary modes and those under 50 cm⁻¹ raised to that, which understates the entropy of what is loosely bound.", "°C": [200, 300, 400], "forward": {"rev-vdW-DF2_zero_point_change_to_the_top_eV": -0.01, "rev-vdW-DF2_prefactor_over_the_top_at_300_°C_per_s": "5.0e+12", "log10_rate_constant_per_s": {"rev-vdW-DF2": [5.6, 6.9, 7.8], "r²SCAN+rVV10": [4.6, 6.0, 7.0], "optB88-vdW": [5.4, 6.7, 7.6], "RPBE": [5.6, 6.9, 7.7], "range": [1.0, 0.9, 0.8], "range_without_RPBE": [1.0, 0.9, 0.8]}}, "backward": {"rev-vdW-DF2_zero_point_change_to_the_top_eV": -0.01, "rev-vdW-DF2_prefactor_over_the_top_at_300_°C_per_s": "5.5e+12", "log10_rate_constant_per_s": {"rev-vdW-DF2": [5.0, 6.3, 7.3], "r²SCAN+rVV10": [3.0, 4.7, 5.9], "optB88-vdW": [4.9, 6.3, 7.3], "RPBE": [2.9, 4.6, 5.8], "range": [2.1, 1.7, 1.5], "range_without_RPBE": [2.0, 1.6, 1.4]}}}, "in_rev-vdW-DF2": {"apart": {"ZrBr3*": "Zr to 3 Si and 3 Zr; Br to 1 Zr (×3)", "ZrBr2*": "Zr to 3 Si and 3 Zr; Br to 1 Zr", "Br*": "Br to 1 Si and 1 Zr"}, "along_the_path": {"before": {"eV_against_the_top_on_the_structures_mesh": -0.67, "parting_Zr1–Br2_Å": 2.68, "bonded": "Zr to 3 Si and 3 Zr; Br to 1 Zr (×3)"}, "top": {"eV_against_the_top_on_the_structures_mesh": 0.0, "parting_Zr1–Br2_Å": 3.55, "bonded": "Zr to 3 Si and 3 Zr; Br to 1 Si and 1 Zr; Br to 1 Zr (×2)"}, "after": {"eV_against_the_top_on_the_structures_mesh": -0.26, "parting_Zr1–Br2_Å": 4.3, "bonded": "Zr to 3 Si and 3 Zr; Br to 1 Si and 2 Zr; Br to 1 Zr (×2)"}}, "at_the_top": {"bonds_to_the_slab_Å": {"Zr1–Si(s)": [2.56, 2.63, 2.87], "Zr1–Zr(s)": [3.29, 3.38, 3.47], "Br2–Zr(s)": [2.81], "Br2–Si(s)": [2.87], "Br3–Zr(s)": [3.14], "Br4–Zr(s)": [3.23]}, "own_bonds_Å": {"Zr1–Br3": 2.6, "Zr1–Br4": 2.57}, "bader_charge_e": -0.21, "bader_charges_e": {"Zr1": 1.53, "Br2": -0.57, "Br3": -0.6, "Br4": -0.56}, "work_function_eV": {"clean": 4.95, "with_it": 5.01}, "d_band_centre_of_the_bonded_atoms_when_clean_eV": 1.3, "largest_move_of_a_slab_atom_Å": 0.24, "wavenumbers_cm-1": "71i 43 49 52 61 66 74 121 122 171 211 244", "structure_Å": "Zr1 0.00 0.00 0.91; Br2 0.45 3.48 1.44; Br3 -2.30 -0.26 2.11; Br4 1.99 -1.22 1.99; Si(s) -0.03 0.06 -1.96; Zr(s) 2.31 -1.47 -1.22; Zr(s) -2.65 -0.40 -1.01; Zr(s) -0.55 2.70 -1.06; Si(s) 1.82 1.24 -0.53; Si(s) -0.41 -2.10 -0.49; Si(s) -1.25 5.29 0.01"}}, "run_times": ["a search for a fragment's poses with the learned potential PET-MAD (58 atoms): 388 s on 16 vCPUs (Intel Xeon).", "a search for a step's saddles with the learned potential PET-MAD (58 atoms): 596 s on 16 vCPUs (Intel Xeon).", "rev-vdW-DF2 search for a saddle and its ends in our DFT code, with the learned potential PET-MAD choosing the steps, 2 runs (58 atoms): 381 to 460 s each on 16 vCPUs (AMD EPYC, Intel Xeon).", "rev-vdW-DF2 relaxation of a slab in our DFT code (54 atoms): 18 s on 16 vCPUs (AMD EPYC).", "rev-vdW-DF2 single point on a slab in our DFT code, with a search for lower electronic states, 3 runs (54 to 58 atoms): 10 to 330 s each on 16 vCPUs (AMD EPYC, Intel Xeon).", "r²SCAN+rVV10 single point on a slab in our DFT code, with a search for lower electronic states, 2 runs (54 to 58 atoms): 58 to 227 s each on 16 vCPUs (AMD EPYC, Intel Xeon).", "optB88-vdW single point on a slab in our DFT code, with a search for lower electronic states, 2 runs (54 to 58 atoms): 75 to 141 s each on 16 vCPUs (Intel Xeon).", "RPBE single point on a slab in our DFT code, with a search for lower electronic states, 2 runs (54 to 58 atoms): 42 to 61 s each on 16 vCPUs (Intel Xeon).", "searches for saddles and their ends with a learned potential, and not DFT (58 atoms): 19 s on one shared H100.", "rev-vdW-DF2 force constants of an adsorbate by finite differences in our DFT code (58 atoms): 215 s on 16 vCPUs (AMD EPYC)."]}